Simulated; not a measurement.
{"material": "amorphous Nb₂O₅", "defect": "W in place of Nb", "method": "These results are calculated by density functional theory, in the hybrid HSE06 unless a key names another functional. The film is modelled by 6 periodic cells, with no surface, which were chosen from 8 for a low energy and a wide gap. First the learned potential PET-MAD-S 1.6 quenched them from the melt at about 60 K/ps, with springs to keep hot anions from pairing. r²SCAN then aged each by keeping whichever of over 100 local disturbances lowered it, and r²SCAN+rVV10 relaxed it to zero stress. Plain r²SCAN then relaxed its atoms once more. Each site is a random Nb atom of a cell. The film only relaxes about the defect, and isn't melted or annealed with it, so an impurity that was there during growth may be bonded otherwise. Our plane-wave PAW DFT code relaxed each charge at fixed volume and spin, first in r²SCAN (500 eV) from distorted starts and from the neighbouring charges' structures, and then in HSE06 (450 eV) from the best of those, at Γ. Spin–orbit coupling and zero-point motion are left out. Charged cells have Kumagai and Oba's correction, and vertical levels that of Gake et al., both in our own code, with the film's dielectric constants from perturbation theory in r²SCAN, at Γ in one to three of its cells.", "known_error": "In our tests, mostly on vacancies, H and main-group guests in oxides and nitrides, a site's thermodynamic level in HSE06 moved by 0.05 eV in VASP at the same structures (root mean square), by 0.2 in a cell four times as large, and by 0.2 with 60% more starts, which moved a mean of six sites by 0.1. Most hardly moved, and a few by 1 eV or more. Those starts moved HSE06's vertical levels by 0.4 eV, and formation energies in both HSE06 and r²SCAN by 0.2, apart from two sites in Si₃N₄. Where we compared them, HSE06's gaps of such cells lay from about 1.5 eV under measured ones (SiO₂ and AlN) to about 1 over (Nb₂O₅), so whether a level near an edge is in a real film's gap isn't settled.", "check_against_measurements": "In HSE06, eleven vertical levels in amorphous oxides were 0.9 eV from measured absorption, photoemission and detrapping energies (root mean square), which misses our bar of 0.6, though an absorption also has the attraction that these leave out. The error in a change was 1.2 eV, against 2.1 for predicting none. HSE06's thermodynamic levels in two silicate glasses failed against redox potentials in melts: under 80% of pairs were in order, and changes were worse than predicting none. A melt compensates each charge and these cells don't, and the errors follow the defect's charge, by about 1 eV for each unit.", "warnings": ["Some of these results are doubtful; see the notes after them."], "definitions": "A level is the Fermi level at which two relaxed charges are equal in energy, whatever barrier lies between them. A vertical level keeps the atoms of its first charge, and has no attraction between electron and hole. Each method's edges are its own highest filled and lowest empty levels of the same cell with nothing added. They can be tail states, and they and the film's own traps can lie on the miscoordinated atoms that a fast quench leaves. U is the level at which a charge gains an electron less that at which it loses one. It is given only at sites where every carrier is on or beside the defect, and the spin on the W changes in both steps with no bond between anions made or broken, so its mean needn't be the difference of the mean levels. A carrier counts as spread if under about half of it lies in a sphere of 15 atoms' volume. So small a cell can't hold a shallow, hydrogen-like state. A state with no unpaired electron is spin-restricted. Each method has its own state of each charge, which is the lowest that it found, except that one with a spread carrier has to be 0.7 eV lower to count, and one with a carrier trapped elsewhere 0.5 eV. Charges that weren't tried can be lower, as the film itself can trap further carriers. A bond is any contact within 0.45 Å of the covalent radii's sum that no third atom bridges at over 80°. Formation energies have the Fermi level at the method's own valence edge, and exchange atoms with bcc W and bcc Nb. They leave out what the glass itself gained, where undoing the defect shows a gain. If the W held all the change, its formal valence would be the charge plus 5. An atom's spin or share is that in its Voronoi cell.", "charges_tried": ["+1", "0", "−1", "−2"], "site": "1 of 6", "place_angstrom": [4.84, 9.69, 11.32], "bonds_of_the_Nb_that_was_there_in_r2scan": "O at 1.82, O at 1.88, O at 1.90, O at 1.96, O at 2.33, O at 2.38, O at 2.40 Å", "the_host_cells_atoms_by_number_of_bonds_in_r2scan": {"Nb": {"5": 5, "6": 20, "7": 5}, "O": {"2": 46, "3": 28, "4": 1}}, "structure_before_relaxing_made_from_the_r2scan_host": {"lattice_angstrom": [[11.512, -0.015, 0.574], [-0.01, 10.748, 0.64], [0.573, 0.649, 11.351]], "positions_angstrom": {"Nb1": [6.66, 9.51, 2.52], "Nb2": [5.42, 9.87, 7.7], "Nb3": [1.35, 2.4, 8.86], "Nb4": [9.35, 10.82, 0.12], "Nb5": [4.85, 7.41, 5.69], "Nb6": [8.28, 1.23, 5.79], "Nb7": [1.37, 9.52, 9.82], "Nb8": [2.93, 7.28, 12.13], "Nb9": [1.31, 6.14, 6.34], "Nb10": [6.07, 6.37, 10.17], "Nb11": [9.18, 4.32, 4.48], "Nb12": [0.21, 3.39, 5.44], "Nb13": [8.45, 7.42, 4.72], "Nb14": [11.64, 7.8, 3.93], "Nb15": [4.45, 2.54, 7.27], "Nb16": [7.38, 2.85, 9.11], "Nb17": [4.88, 6.33, 2.7], "Nb18": [8.22, 8.67, 9.58], "Nb19": [0.41, 5.66, 10.1], "Nb20": [8.89, 1.68, 2.22], "Nb21": [4.58, 11.41, 5.07], "Nb22": [0.83, 11.32, 3.8], "Nb23": [3.16, 1.67, 0.41], "Nb24": [9.33, 5.88, 8.01], "Nb25": [3.36, 6.82, 8.75], "Nb26": [10.09, 7.29, 0.98], "Nb27": [10.92, 9.35, 7.28], "Nb28": [5.66, 3.29, 1.01], "Nb29": [5.6, 3.68, 4.57], "O30": [0.55, 2.57, 7.08], "O31": [9.12, 7.92, 11.44], "O32": [4.17, 7.73, 4.01], "O33": [11.04, 6.0, 12.29], "O34": [8.21, 5.82, 3.73], "O35": [5.47, 10.42, 3.51], "O36": [7.19, 9.56, 8.24], "O37": [9.99, 12.15, 1.37], "O38": [10.49, 0.82, -1.7], "O39": [3.96, 7.71, 1.37], "O40": [9.75, 2.8, 5.75], "O41": [4.13, 2.53, 5.24], "O42": [11.93, 7.79, 10.79], "O43": [4.77, 5.55, 8.98], "O44": [2.79, 2.76, 10.28], "O45": [1.93, 0.61, 9.08], "O46": [2.37, 6.08, 10.71], "O47": [7.7, 6.59, 9.14], "O48": [9.35, 10.58, 6.9], "O49": [2.84, 3.19, 7.82], "O50": [5.41, 2.15, 3.33], "O51": [1.75, 4.51, 5.46], "O52": [2.94, 11.13, 4.53], "O53": [3.98, 11.17, 11.95], "O54": [4.82, 10.13, 9.47], "O55": [0.87, 9.41, 3.04], "O56": [3.27, 6.6, 6.67], "O57": [9.48, 3.37, 2.92], "O58": [10.19, 8.12, 5.31], "O59": [9.85, 7.58, 2.89], "O60": [4.17, 11.39, 7.31], "O61": [8.54, 4.27, 8.42], "O62": [0.89, 2.18, 4.26], "O63": [4.3, 7.54, 10.4], "O64": [8.35, 1.92, 10.3], "O65": [7.4, 3.32, 4.95], "O66": [10.93, 4.8, 4.67], "O67": [11.14, 9.9, 11.85], "O68": [8.16, 10.55, 1.92], "O69": [0.44, 10.28, 5.51], "O70": [10.45, 5.92, 9.6], "O71": [6.74, 7.34, 5.71], "O72": [7.89, 1.93, 7.56], "O73": [4.99, 5.6, 4.65], "O74": [9.43, 8.01, 8.16], "O75": [6.58, 8.27, 10.51], "O76": [-0.81, 0.88, 2.57], "O77": [0.7, 6.99, 1.65], "O78": [1.66, 5.92, 8.36], "O79": [6.46, 0.56, 5.78], "O80": [6.72, 4.38, 10.44], "O81": [8.93, 10.21, 10.26], "O82": [5.55, 2.26, 8.82], "O83": [5.95, 6.1, 12.02], "O84": [4.77, 9.42, 5.85], "O85": [6.32, 7.53, 2.49], "O86": [0.52, 3.81, 9.87], "O87": [3.72, 3.36, 1.14], "O88": [3.06, 5.69, 2.24], "O89": [11.55, 9.89, 8.91], "O90": [4.96, 7.95, 7.81], "O91": [5.75, 4.5, 2.75], "O92": [1.84, 1.26, 1.68], "O93": [11.93, 7.75, 7.34], "O94": [2.58, 9.11, 11.28], "O95": [8.25, 1.01, 3.88], "O96": [8.87, 5.9, 6.17], "O97": [5.19, 1.59, 0.39], "O98": [5.5, 3.93, 6.63], "O99": [2.48, 8.59, 8.67], "O100": [11.13, 5.18, 7.26], "O101": [6.44, 10.24, 12.13], "O102": [7.82, 9.0, 4.05], "O103": [1.27, 6.96, 4.52], "O104": [7.43, 2.61, 1.48], "W105": [4.84, 9.69, 11.32]}}, "gap_in_hse06_ev": 4.23, "gap_in_r2scan_ev": 3.12, "levels": [{"charges": "+1/0", "above_valence_edge_in_hse06_ev": 3.98, "below_conduction_edge_in_hse06_ev": 0.25, "above_valence_edge_in_r2scan_ev": 3.04}, {"charges": "0/−1", "above_valence_edge_in_hse06_ev": 3.9, "below_conduction_edge_in_hse06_ev": 0.33, "notes_on_hse06": ["Here neither charge is the lowest anywhere in the gap.", "Here a carrier lies mainly on the film's atoms beyond the defect's first neighbours at charge −1, in a trap that the film has anyway or that the defect made."]}, {"charges": "−1/−2", "above_valence_edge_in_hse06_ev": 3.83, "below_conduction_edge_in_hse06_ev": 0.4, "notes_on_hse06": ["Here a carrier lies mainly on the film's atoms beyond the defect's first neighbours at charge −1 and −2, in a trap that the film has anyway or that the defect made."]}, {"charges": "+1/−1", "above_valence_edge_in_hse06_ev": 3.94, "below_conduction_edge_in_hse06_ev": 0.29, "notes_on_hse06": ["Here a carrier lies mainly on the film's atoms beyond the defect's first neighbours at charge −1, in a trap that the film has anyway or that the defect made."]}, {"charges": "0/−2", "above_valence_edge_in_hse06_ev": 3.87, "below_conduction_edge_in_hse06_ev": 0.36, "above_valence_edge_in_r2scan_ev": 3.19, "notes_on_hse06": ["Here a carrier lies mainly on the film's atoms beyond the defect's first neighbours at charge −2, in a trap that the film has anyway or that the defect made."]}, {"charges": "+1/−2", "above_valence_edge_in_hse06_ev": 3.91, "below_conduction_edge_in_hse06_ev": 0.33, "above_valence_edge_in_r2scan_ev": 3.14, "notes_on_hse06": ["Here a carrier lies mainly on the film's atoms beyond the defect's first neighbours at charge −2, in a trap that the film has anyway or that the defect made."]}], "vertical_levels": [{"from_charge": "0", "to_charge": "+1", "above_valence_edge_in_hse06_ev": 3.02, "below_conduction_edge_in_hse06_ev": 1.21}], "states_in_hse06": [{"charge": "+1", "unpaired_electrons": 0, "lowest_of_the_charges_tried_at_fermi_levels": "below 3.91 eV", "formation_energy_in_r2scan_ev": -0.34, "correction_included_in_hse06_ev": 0.01, "bonds_of_the_added_W": "O at 1.75, O at 1.77, O at 1.79, O at 1.89, O at 2.07 Å", "other_minima": [{"uncorrected_energy_over_this_in_hse06_ev": 0.13, "unpaired_electrons": 0}], "unpaired_electrons_tried_in_either_method": [0], "starts": {"HSE06": 3, "r²SCAN": 7}, "largest_force_ev_per_angstrom": 0.03, "relaxed_positions_of_atoms_that_moved_over_0.15_angstrom": {"Nb1": [6.67, 9.27, 2.42], "Nb5": [4.92, 7.49, 5.55], "Nb10": [6.12, 6.2, 10.12], "Nb11": [9.22, 4.37, 4.65], "Nb17": [4.97, 6.3, 2.55], "Nb20": [8.91, 1.88, 2.35], "Nb21": [4.75, 11.36, 4.76], "Nb23": [3.05, 1.83, 0.48], "Nb25": [3.55, 6.94, 8.53], "O32": [4.66, 7.95, 3.78], "O35": [5.66, 10.57, 3.3], "O37": [9.75, 11.94, 1.49], "O39": [4.01, 7.67, 1.19], "O41": [4.43, 2.31, 5.26], "O42": [12.11, 7.73, 10.93], "O43": [5.03, 5.66, 8.68], "O46": [2.12, 5.73, 11.24], "O47": [7.82, 6.49, 9.18], "O50": [5.29, 2.34, 3.13], "O52": [3.07, 11.13, 4.38], "O53": [3.8, 11.25, 12.04], "O54": [4.83, 9.97, 9.65], "O56": [3.29, 6.73, 6.43], "O57": [9.46, 3.53, 2.95], "O60": [4.24, 11.44, 7.73], "O61": [8.72, 4.23, 8.51], "O62": [0.98, 2.12, 4.41], "O63": [4.07, 7.1, 10.35], "O68": [8.14, 9.94, 1.64], "O70": [10.62, 6.07, 9.53], "O73": [4.91, 5.68, 4.51], "O75": [6.54, 8.06, 10.44], "O76": [-0.78, 1.02, 2.68], "O78": [1.9, 5.98, 8.39], "O82": [5.62, 2.5, 8.77], "O83": [5.86, 5.94, 12.0], "O85": [6.46, 7.38, 2.1], "O90": [4.92, 8.09, 7.66], "O91": [5.92, 4.58, 2.74], "O97": [5.02, 1.65, 0.38], "O98": [5.32, 4.11, 6.49], "O101": [6.22, 10.23, 12.07], "O102": [7.65, 8.85, 4.06], "W105": [4.61, 9.82, 11.4]}}, {"charge": "0", "unpaired_electrons": 1, "carriers": "on or beside the defect", "formation_energy_in_r2scan_ev": 2.71, "bonds_of_the_added_W": "O at 1.78, O at 1.83, O at 1.88, O at 1.91, O at 2.10, O at 2.54 Å", "atoms_with_most_spin": [{"atom": "W105", "spin": 0.59}], "other_minima": [{"uncorrected_energy_over_this_in_hse06_ev": -0.07, "unpaired_electrons": 1, "carriers": "some trapped elsewhere in the film"}], "unpaired_electrons_tried_in_either_method": [1], "starts": {"HSE06": 4, "r²SCAN": 8}, "largest_force_ev_per_angstrom": 0.017, "relaxed_positions_of_atoms_that_moved_over_0.15_angstrom": {"Nb5": [4.86, 7.49, 5.51], "Nb11": [9.19, 4.15, 4.3], "Nb17": [4.99, 6.31, 2.55], "Nb21": [4.68, 11.39, 4.85], "Nb24": [9.42, 5.98, 8.12], "Nb25": [3.54, 6.93, 8.51], "O32": [4.4, 7.88, 3.8], "O34": [8.3, 5.77, 3.85], "O35": [5.58, 10.53, 3.38], "O39": [4.04, 7.62, 1.2], "O41": [4.35, 2.37, 5.24], "O42": [12.1, 7.76, 10.94], "O43": [5.04, 5.67, 8.67], "O46": [2.09, 5.74, 11.26], "O47": [7.82, 6.57, 9.29], "O50": [5.3, 2.31, 3.14], "O53": [3.85, 11.17, 12.13], "O54": [4.88, 10.07, 9.61], "O56": [3.26, 6.68, 6.46], "O57": [9.53, 3.28, 2.76], "O60": [4.21, 11.45, 7.64], "O63": [4.04, 7.06, 10.35], "O70": [10.63, 6.11, 9.57], "O73": [4.87, 5.62, 4.49], "O74": [9.4, 8.14, 8.3], "O75": [6.43, 8.13, 10.46], "O78": [1.87, 5.99, 8.41], "O82": [5.62, 2.47, 8.75], "O83": [5.85, 5.96, 12.01], "O85": [6.45, 7.44, 2.32], "O90": [4.92, 8.09, 7.65], "O91": [5.96, 4.56, 2.72], "O94": [2.72, 9.07, 11.24], "O96": [8.88, 6.31, 6.38], "O98": [5.39, 4.08, 6.49], "O104": [7.39, 2.44, 1.47], "W105": [4.7, 9.75, 11.35]}}, {"charge": "−1", "unpaired_electrons": 2, "carriers": "some trapped elsewhere in the film", "correction_included_in_hse06_ev": 0.02, "bonds_of_the_added_W": "O at 1.77, O at 1.89, O at 1.90, O at 1.94, O at 2.19, O at 2.25, O at 2.38 Å", "atoms_with_most_spin": [{"atom": "W105", "spin": 0.58}, {"atom": "Nb3", "spin": 0.47, "from_the_added_atom_angstrom": 5.3, "bonds": "O at 1.93, O at 1.93, O at 1.99, O at 2.00, O at 2.04, O at 2.09 Å"}, {"atom": "Nb7", "spin": 0.13, "from_the_added_atom_angstrom": 3.7, "bonds": "O at 1.84, O at 1.89, O at 1.97, O at 2.01, O at 2.03, O at 2.24 Å"}], "other_minima": [{"uncorrected_energy_over_this_in_hse06_ev": 0.31, "unpaired_electrons": 0}, {"uncorrected_energy_over_this_in_hse06_ev": 0.31, "unpaired_electrons": 0, "carriers": "some spread over the cell"}], "unpaired_electrons_tried_in_either_method": [0, 2], "starts": {"HSE06": 8, "r²SCAN": 19}, "largest_force_ev_per_angstrom": 0.035}, {"charge": "−2", "unpaired_electrons": 3, "carriers": "some trapped elsewhere in the film", "lowest_of_the_charges_tried_at_fermi_levels": "above 3.91 eV", "formation_energy_in_r2scan_ev": 9.08, "correction_included_in_hse06_ev": 0.11, "bonds_of_the_added_W": "O at 1.78, O at 1.89, O at 1.91, O at 1.93, O at 2.15, O at 2.26, O at 2.36 Å", "atoms_with_most_spin": [{"atom": "Nb25", "spin": 0.75, "from_the_added_atom_angstrom": 4.0, "bonds": "O at 1.96, O at 2.00, O at 2.06, O at 2.07, O at 2.14, O at 2.17, O at 2.47 Å"}, {"atom": "W105", "spin": 0.58}, {"atom": "Nb3", "spin": 0.46, "from_the_added_atom_angstrom": 5.2, "bonds": "O at 1.92, O at 1.94, O at 2.00, O at 2.00, O at 2.05, O at 2.07 Å"}, {"atom": "Nb7", "spin": 0.13, "from_the_added_atom_angstrom": 3.7, "bonds": "O at 1.79, O at 1.86, O at 1.99, O at 2.00, O at 2.05, O at 2.53 Å"}], "other_minima": [{"uncorrected_energy_over_this_in_hse06_ev": 0.01, "unpaired_electrons": 1}, {"uncorrected_energy_over_this_in_hse06_ev": 0.2, "unpaired_electrons": 1}, {"uncorrected_energy_over_this_in_hse06_ev": 0.19, "unpaired_electrons": 3}, {"uncorrected_energy_over_this_in_hse06_ev": 0.26, "unpaired_electrons": 3}, {"uncorrected_energy_over_this_in_hse06_ev": 0.27, "unpaired_electrons": 1}], "unpaired_electrons_tried_in_either_method": [1, 3], "starts": {"HSE06": 7, "r²SCAN": 17}, "largest_force_ev_per_angstrom": 0.041, "relaxed_positions_of_atoms_that_moved_over_0.15_angstrom": {"O56": [3.24, 6.69, 6.54], "O99": [2.54, 8.75, 8.52]}}], "notes_on_the_results": {"warnings": ["A later check found that this learned potential's quench tends to leave Nb₂O₅ too open. We haven't tested how that affects the defects."]}}